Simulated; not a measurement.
{"formula": "BaCe(CO3)2F", "space_group": "R-3m", "property": "Bader charges", "method": {"name": "r²SCAN+U (U = 1 eV on Ce), with Bader's analysis of the density", "program": "our DFT code", "known_error": "In our tests on over 100 crystals, our DFT code's and VASP's mean charges of an element differed by 0.01 e in the median, and by about 0.3 e at most, in perchlorates, where our DFT code's match a calculation with all the electrons."}, "notes": ["A Bader charge is not an oxidation state: in a salt it's usually smaller, and in an alloy it also counts how the atoms share the space.", "Our own script averages the atoms' charges, and gives any maximum of the density on a bond between two like atoms of a non-metal or metalloid to those atoms.", "The remaining notes are on the crystal's structure and ground state.", "In our tests on UO₂, CeO₂ and CeF₃, the gap in r²SCAN+U was about 1 to 3 eV too narrow (against the measured gaps in Chen and Kaltsoyannis, J. Phys. Chem. C 126, 11426, 2022; Lukens et al., Chemical Science, 2023; and Itoh et al., Journal of Luminescence, 2009).", "r²SCAN+U can choose the wrong magnetic order, or give one to a crystal that really has none."], "caution": "The crystal's structure or ground state is in some doubt; see the notes after the results.", "structure": {"cell": {"a": 5.078, "c": 38.152}, "sites": [["Ba", "3a", 0, 0, 0], ["Ba", "3b", 0, 0, 0.5], ["Ce", "6c", 0, 0, 0.2449], ["C", "6c", 0, 0, 0.1075], ["C", "6c", 0, 0, 0.3734], ["O", "18h", 0.1459, 0.8541, 0.3727], ["O", "18h", 0.1457, 0.8543, 0.1066], ["F", "6c", 0, 0, 0.1837]], "relaxed_in": "r²SCAN+U (U = 1 eV on Ce)", "starting_structure": "a measured one from the Crystallography Open Database"}, "values": {"mean_charges_e": {"Ba": 1.72, "Ce": 2.29, "C": 2.36, "O": -1.32, "F": -0.82}, "mean_basin_volumes_Å3": {"Ba": 23.8, "Ce": 16.6, "C": 3.0, "O": 13.4, "F": 15.1}}, "ground_state": {"method": "r²SCAN+U", "program": "our DFT code", "energy_above_hull_meV_per_atom": 2, "magnetic_order": "ferromagnetic", "kind_of_order_is_decided_in_this_method": false}, "notes_on_the_results": {"notes": ["The remaining notes are on the crystal's structure and ground state.", "The magnetic order is undecided, since the lowest states are too close to rank with confidence."]}, "run_times": {"this_property": ["Our DFT code, r²SCAN+U single point with Bader charges (22 atoms, 169 k-points, spin-polarised): 25 s on 16 vCPUs (AMD EPYC)."]}}